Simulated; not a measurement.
{"formula": "LaZn2Al2", "space_group": "I4/mmm", "property": "relaxed structure and formation energy", "method": {"name": "r²SCAN", "program": "dft", "known_error": "On alloys and other crystals with few anions or none in our tests, it missed measured formation enthalpies by 0.05 eV per atom and volumes by 1.5% on average. Its competing phases and elements may have used any of our builds. Put on one zero, their energies agreed within 0.13 meV per atom in nine of ten, but about one magnetic run in fifty ended in another state."}, "notes": ["A learned potential took the relaxation's first steps, and DFT finished it. No distortion of lower symmetry was looked for, except any that an order of spins or orbitals brings, so the crystal may be unstable against one.", "The hull is built from a list of measured and predicted phases of these elements, in the same method. Most of those were relaxed by a learned potential and then loosely by DFT, which in a few left the potential's cell as it was.", "The states at the Fermi level are averaged over about 0.1 eV.", "A crystal with this formula and space group has been made, but this one began from another, predicted structure, and needn't have the same arrangement of atoms.", "The formation energy is relative to double hcp La, hcp Zn and fcc Al."], "structure": {"cell": {"a": 4.341, "c": 10.674}, "sites": [["La", "2a", 0, 0, 0], ["Zn", "4d", 0, 0.5, 0.25], ["Al", "4e", 0, 0, 0.3787]], "relaxed_in": "r²SCAN", "before_relaxation": {"source": "a calculated one from the Alexandria database", "space_group": "I4/mmm", "cell": {"a": 4.366, "c": 10.698}, "sites": [["La", "2a", 0, 0, 0], ["Zn", "4d", 0, 0.5, 0.25], ["Al", "4e", 0, 0, 0.3795]]}}, "values": {"formation_energy_eV_per_atom": -0.453, "energy_above_hull_meV_per_atom": 53, "cohesive_energy_eV_per_atom": 3.26, "band_gap_eV": 0.0, "states_at_fermi_level_per_eV_per_atom": 0.29, "unenhanced_sommerfeld_coefficient_mJ_per_K2_per_mol_of_atoms": 0.68, "density_g_per_cm3": 5.34, "volume_Å3_per_atom": 20.11, "magnetic_order": "none", "dimensions_of_bonding": 3, "is_polar": false, "nearest_neighbours_Å": {"Zn–Al": 2.57, "La–Al": 3.33}, "neighbours": {"La": "8 Al at 3.33 Å and 8 Zn at 3.44 Å", "Zn": "4 Al at 2.57 Å, 4 Zn at 3.07 Å and 4 La at 3.44 Å [distorted cuboctahedron]", "Al": "4 Zn at 2.57 Å, 1 Al at 2.59 Å and 4 La at 3.33 Å"}, "lowest_mixture_of_other_formulas": [{"formula": "La2Zn5Al3", "space_group": "Ibam", "share_of_atoms": 0.5, "formation_energy_eV_per_atom": -0.456, "structure_is_from": "Alexandria"}, {"formula": "La2Zn3Al5", "space_group": "Ibam", "share_of_atoms": 0.5, "formation_energy_eV_per_atom": -0.487, "structure_is_from": "Alexandria"}], "energy_above_that_mixture_meV_per_atom": 18}, "measured": ["Measured: volume 20.29 Å³/atom (diffraction)."], "notes_on_the_results": {"notes": ["The crystal lies 53 meV per atom above another structure of this formula, a measured one (COD 1523892) in space group I4/mmm too but with its atoms arranged differently. That structure has a formation energy of −0.507 eV per atom and 19.8 Å³ per atom, and is listed with 5 atoms in its primitive cell. On its own mesh of k-points, that structure's gap is zero in r²SCAN.", "No lower state came from starting with parallel or opposed spins."]}, "run_times": {"relaxation_and_ground_state": ["The learned potential PET-MAD, first guess at the structure, which DFT may not use (5 atoms): 11 s on 4 vCPUs (Intel Xeon).", "r²SCAN single point, 10 runs: from 5 s (5 atoms, 392 k-points, light settings) to 12 s (10 atoms, 200 k-points, spin-polarised, light settings) on 4 vCPUs (AMD EPYC), summing to 76 s.", "r²SCAN single point (10 atoms, 256 k-points, spin-polarised, light settings): 9 s on 16 vCPUs (AMD EPYC).", "r²SCAN relaxation (5 atoms, 400 k-points, 6 steps): 12 s on 4 vCPUs (AMD EPYC).", "r²SCAN single point with band energies (5 atoms, 512 k-points, bands at 199 k-points): 8 s on 4 vCPUs (AMD EPYC).", "Together these used 9.5 vCPU-minutes."]}}